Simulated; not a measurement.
{"material": "amorphous SiO₂/largely crystalline HfO₂ with an oxide layer of 50% Gd and 50% Nb", "family": "dipole layers between amorphous silica and largely crystalline hafnia", "design": {"dopant": "Nb", "codopant": "Gd", "share": 50}, "added_cations_1e14_per_cm2": {"Gd": 3.63, "Nb": 3.63}, "method": "Learned potentials made this structure. NEP89 quenched the two films, and PET-MAD relaxed them, and then, with every mass set to 25 u, melted the middle of the stack at 5000 K, held it at 3200 K for 4.5 ps, cooled it to 1400 K in 9 ps and then to 100 K, and relaxed it. r²SCAN in VASP at 420 eV (PAW, Γ point, dipole correction) then relaxed it for up to 12 steps, towards 0.12 eV/Å. Atoms tagged 0 stayed where the potentials put them, and those tagged 2 moved as one body. A threshold shift is the vacuum step of a blank, which is the same stack with a layer of HfO₂, less this stack's. The learned potential is poor for open 4f shells, so it melted Y in place of Gd, and only the DFT relaxation tells the two apart. There Gd is trivalent, with its 4f electrons held in the core, so their levels are left out of the gap. Our DFT code has no PAW file of Eu, Gd or Yb with 4f in the core, so VASP calculated these cells. The undoped ones are our DFT code's.", "check_against_measurements": "This method missed its check: for six elements, differences between mean shifts were 0.32 V off, where 0.25 was allowed and predicting no change gives 0.44. That supports a large change's direction, and not its size. The other quantities are unchecked. Measured with Gd alone, in other stacks: about −0.35 V from a cap of unknown dose, though +0.11 V without the gate's silicon overlayer (Caraveo-Frescas et al., Applied Physics Letters, 2012). No measured shift was compared for Nb.", "limits": "There is no silicon channel, gate metal or fixed charge, and the layer was put at the interface by hand. The potentials have no explicit long-range electrostatics. PET-MAD's energies favour large dipoles more than r²SCAN's do, so it probably exaggerates differences between layers. The slab's free faces can set its gap. The melt's height is fixed by an assumed volume for each oxide, which the added thickness mostly repeats.", "note": "This is one small glass. Its step scatters from glass to glass by 0.6 to 1.2 V, depending on the layer, so only the mean of many is a prediction. A state's shares are of its weight inside VASP's PAW spheres, and another division would give other shares.", "zero_of_the_shifts": "The blank only adds HfO₂ to HfO₂, which should shift nothing, yet its vacuum step lies 0.26 ± 0.05 V from that of the stack with no layer, for an unknown cause. So the zero of these shifts is unsure by about that much, and those from the blank were mostly more negative than the measured ones. This layer's mean shift is negative from the blank and positive from the stack with no layer, so the calculation doesn't show which way it moves a threshold.", "threshold_shift_of_all_cells_V": {"mean": -0.213, "standard_error": 0.074, "cells": 127, "mean_from_the_stack_with_no_layer": 0.05}, "r2SCAN": {"vacuum_step_hafnia_less_silica_eV": -1.293, "slab_gap_eV": 3.341, "highest_filled_state_shares": {"O": 0.94, "Si": 0.01, "Hf": 0.01, "Gd": 0.02, "Nb": 0.02}, "lowest_empty_state_shares": {"O": 0.15, "Si": 0.0, "Hf": 0.1, "Gd": 0.0, "Nb": 0.75}, "threshold_shift_V": -0.325, "largest_force_left_eV_per_angstrom": 0.103, "dopants": {"Gd": {"effective_coordination_number": 5.45, "oxygen_bond_angstrom": 2.271, "share_of_its_oxygens_on_Si": 0.45, "share_of_its_oxygens_on_Hf": 0.5}, "Nb": {"effective_coordination_number": 5.01, "oxygen_bond_angstrom": 1.957, "share_of_its_oxygens_on_Si": 0.19, "share_of_its_oxygens_on_Hf": 0.67}}, "Si_O_Si_bridges": 42, "oxygens_on_one_Si": 12, "O_O_bonds": 0}, "structure_from_the_learned_potentials": {"cell_angstrom": [10.5, 10.5, 30.0], "elements": "O O O O O O Si Si O Si Si O Si Si O O O Si O O O O O Si O Si O O O O O O Si O O Si Si Si O Si O O O O Si O O O Si O O Si Si Si O Si O O O Si O Si O O O Si O O O Si O O O Hf O Hf O O Hf O O O O O Hf Hf O O O O O O Hf O Hf O O O O Hf O O O O O O Hf Hf Hf Hf O O Hf O O O Hf Hf O O O Hf O O O Hf Hf Hf O Hf O O O Hf Hf O O Hf O O O O O Hf Gd O O O O O O O Nb Gd O Nb O Nb O Nb O Gd O O Gd O O O", "tags": "010010110101110000001111100001100101110110010101000011100010001111111111211221122212122212112112111122211112121122222122212122222121121112112111111111111111111111111111", "positions_angstrom": [[6.141, 8.973, 7.624], [9.748, 4.066, 12.968], [9.391, 1.949, 9.384], [10.166, 5.298, 6.578], [1.044, 7.634, 10.128], [6.963, 2.756, 8.737], [8.328, 3.218, 9.511], [1.144, 8.782, 16.498], [1.742, 6.793, 5.806], [4.441, 10.456, 10.655], [8.683, 5.002, 7.184], [8.54, 0.404, 11.346], [8.177, 4.344, 12.49], [1.516, 7.516, 14.018], [5.403, 3.307, 6.779], [3.148, 7.397, 7.983], [1.824, 9.548, 8.307], [3.17, 6.574, 6.578], [3.683, 3.306, 8.757], [4.172, 9.455, 9.374], [7.794, 8.367, 11.441], [7.378, 3.501, 13.614], [7.916, 5.897, 12.376], [3.911, 2.858, 10.28], [3.324, 6.315, 10.508], [0.199, 6.823, 6.328], [8.494, 9.266, 6.9], [4.538, 7.1, 5.85], [6.724, 8.22, 5.329], [4.779, 1.489, 10.223], [0.672, 1.18, 12.429], [7.877, 6.436, 6.963], [0.592, 8.653, 8.894], [2.491, 2.531, 10.974], [10.077, 9.801, 9.378], [9.036, 0.424, 9.794], [1.929, 6.774, 11.219], [7.352, 9.849, 11.938], [7.638, 0.006, 9.138], [6.892, 7.15, 12.11], [5.796, 10.051, 11.483], [3.407, 5.007, 6.83], [8.854, 4.558, 8.758], [1.296, 5.384, 11.915], [5.357, 8.448, 6.267], [4.892, 7.893, 15.886], [4.016, 9.436, 6.609], [3.064, 0.03, 11.533], [8.147, 7.855, 6.118], [7.968, 3.675, 6.499], [6.979, 1.038, 6.791], [7.304, 10.127, 7.612], [2.232, 1.357, 12.1], [4.797, 5.624, 10.258], [7.423, 1.75, 15.55], [4.506, 4.257, 7.746], [0.11, 7.644, 7.73], [5.345, 5.358, 8.659], [7.65, 10.312, 13.462], [3.329, 9.028, 8.058], [9.567, 7.525, 5.35], [6.842, 2.643, 7.127], [8.068, 3.509, 11.087], [7.043, 7.011, 17.336], [2.058, 7.778, 12.51], [3.667, 1.431, 14.79], [4.716, 4.127, 10.938], [2.624, 9.05, 17.086], [5.873, 6.568, 10.977], [0.552, 5.009, 13.342], [10.459, 4.514, 16.951], [1.122, 8.866, 14.841], [10.378, 3.558, 24.669], [1.482, 1.288, 20.598], [10.127, 2.41, 20.578], [10.376, 10.248, 23.144], [5.126, 9.13, 22.856], [6.914, 5.193, 20.979], [5.149, 6.66, 20.462], [5.126, 6.408, 22.657], [5.127, 3.878, 22.847], [6.874, 3.559, 24.667], [3.408, 5.25, 20.822], [8.626, 9.133, 22.851], [5.255, 1.113, 20.51], [6.876, 4.997, 23.137], [10.378, 6.364, 24.609], [10.374, 1.115, 24.621], [6.947, 0.013, 21.054], [1.625, 9.128, 22.852], [1.499, 5.345, 18.913], [4.878, 2.779, 19.361], [1.625, 7.656, 24.241], [3.396, 0.345, 20.969], [1.63, 6.617, 20.55], [8.627, 3.883, 22.855], [3.53, 5.838, 17.402], [10.279, 10.485, 21.019], [6.821, 3.792, 17.209], [1.809, 5.56, 16.401], [5.134, 1.157, 22.66], [8.626, 6.411, 22.654], [3.373, 8.804, 24.671], [8.256, 2.286, 18.809], [5.218, 10.254, 19.023], [10.431, 5.162, 20.958], [3.429, 4.249, 18.908], [1.626, 2.409, 24.246], [8.665, 6.535, 20.548], [5.125, 7.657, 24.244], [2.464, 3.651, 17.103], [0.25, 2.125, 17.83], [10.378, 4.995, 23.138], [3.377, 6.362, 24.613], [1.63, 6.405, 22.655], [10.374, 8.806, 24.668], [3.376, 10.242, 23.143], [6.857, 8.808, 18.577], [6.875, 6.365, 24.612], [6.876, 8.806, 24.67], [8.627, 1.163, 22.66], [0.063, 3.883, 19.146], [1.628, 3.876, 22.851], [0.595, 7.192, 16.73], [3.377, 3.556, 24.668], [3.377, 4.994, 23.138], [8.625, 7.661, 24.239], [5.128, 2.411, 24.242], [3.379, 1.114, 24.612], [6.83, 3.833, 19.308], [1.622, 1.156, 22.663], [6.928, 7.705, 20.429], [8.713, 5.039, 19.03], [6.876, 10.248, 23.145], [10.413, 9.16, 19.388], [10.098, 1.696, 15.291], [10.338, 7.728, 20.905], [8.626, 2.41, 24.246], [3.081, 1.916, 13.37], [1.54, 7.98, 19.096], [6.88, 1.116, 24.62], [4.482, 0.098, 14.715], [4.99, 7.811, 18.636], [3.312, 9.147, 18.987], [6.158, 9.388, 14.908], [8.572, 10.307, 19.134], [4.672, 2.644, 15.331], [2.347, 1.398, 15.774], [6.951, 2.452, 20.846], [2.009, 2.994, 19.766], [1.235, 4.211, 14.64], [8.944, 7.752, 18.801], [0.99, 2.632, 16.201], [9.236, 1.527, 13.32], [5.836, 5.266, 15.372], [6.408, 3.307, 15.453], [5.341, 5.262, 18.94], [5.294, 6.429, 16.751], [2.539, 6.608, 14.872], [8.491, 1.257, 20.48], [6.284, 7.774, 13.424], [8.809, 0.838, 17.052], [0.163, 6.504, 13.921], [1.619, 10.451, 19.191], [9.083, 6.296, 17.176], [10.447, 9.64, 17.205], [7.296, 9.69, 16.841], [3.448, 7.84, 20.663]]}, "structure_after_r2SCAN": {"cell_angstrom": [10.5, 10.5, 30.0], "elements": "O O O O O O Si Si O Si Si O Si Si O O O Si O O O O O Si O Si O O O O O O Si O O Si Si Si O Si O O O O Si O O O Si O O Si Si Si O Si O O O Si O Si O O O Si O O O Si O O O Hf O Hf O O Hf O O O O O Hf Hf O O O O O O Hf O Hf O O O O Hf O O O O O O Hf Hf Hf Hf O O Hf O O O Hf Hf O O O Hf O O O Hf Hf Hf O Hf O O O Hf Hf O O Hf O O O O O Hf Gd O O O O O O O Nb Gd O Nb O Nb O Nb O Gd O O Gd O O O", "tags": "010010110101110000001111100001100101110110010101000011100010001111111111211221122212122212112112111122211112121122222122212122222121121112112111111111111111111111111111", "positions_angstrom": [[6.141, 8.973, 7.624], [9.841, 4.025, 12.89], [9.391, 1.949, 9.384], [10.166, 5.298, 6.578], [1.068, 7.628, 10.116], [6.963, 2.756, 8.737], [8.333, 3.214, 9.499], [1.27, 8.635, 16.448], [1.742, 6.793, 5.806], [4.464, 10.437, 10.655], [8.683, 5.002, 7.184], [8.538, 0.368, 11.32], [8.271, 4.312, 12.465], [1.633, 7.416, 13.974], [5.403, 3.307, 6.779], [3.148, 7.397, 7.983], [1.824, 9.548, 8.307], [3.17, 6.574, 6.578], [3.683, 3.306, 8.757], [4.172, 9.455, 9.374], [7.83, 8.303, 11.377], [7.508, 3.424, 13.584], [8.012, 5.866, 12.405], [3.918, 2.833, 10.272], [3.384, 6.318, 10.458], [0.199, 6.823, 6.328], [8.494, 9.266, 6.9], [4.538, 7.1, 5.85], [6.724, 8.22, 5.329], [4.796, 1.47, 10.216], [0.674, 1.127, 12.372], [7.877, 6.436, 6.963], [0.592, 8.653, 8.894], [2.49, 2.489, 10.938], [10.077, 9.801, 9.378], [9.041, 0.424, 9.782], [1.985, 6.749, 11.166], [7.382, 9.775, 11.892], [7.638, 0.006, 9.138], [6.964, 7.085, 12.088], [5.828, 10.01, 11.456], [3.407, 5.007, 6.83], [8.854, 4.558, 8.758], [1.375, 5.34, 11.837], [5.357, 8.448, 6.267], [4.93, 7.785, 15.811], [4.016, 9.436, 6.609], [3.09, 0.001, 11.533], [8.147, 7.855, 6.118], [7.968, 3.675, 6.499], [6.979, 1.038, 6.791], [7.304, 10.127, 7.612], [2.232, 1.32, 12.066], [4.835, 5.589, 10.257], [7.465, 1.565, 15.407], [4.506, 4.257, 7.746], [0.11, 7.644, 7.73], [5.345, 5.358, 8.659], [7.724, 10.189, 13.418], [3.329, 9.028, 8.058], [9.567, 7.525, 5.35], [6.842, 2.643, 7.127], [8.078, 3.503, 11.068], [7.134, 6.9, 17.271], [2.159, 7.714, 12.474], [3.708, 1.35, 14.708], [4.722, 4.096, 10.94], [2.749, 8.911, 17.032], [5.954, 6.47, 10.976], [0.661, 4.93, 13.269], [10.585, 4.359, 16.87], [1.242, 8.758, 14.802], [10.506, 3.378, 24.538], [1.603, 1.128, 20.478], [10.261, 2.253, 20.462], [10.504, 10.069, 23.012], [5.255, 8.95, 22.725], [7.046, 5.01, 20.866], [5.254, 6.488, 20.357], [5.254, 6.228, 22.526], [5.255, 3.699, 22.716], [7.002, 3.379, 24.535], [3.532, 5.084, 20.708], [8.754, 8.954, 22.72], [5.37, 0.945, 20.391], [7.004, 4.817, 23.006], [10.507, 6.185, 24.478], [10.502, 0.935, 24.489], [7.037, -0.18, 20.931], [1.753, 8.949, 22.721], [1.617, 5.187, 18.811], [5.003, 2.611, 19.248], [1.754, 7.476, 24.11], [3.518, 0.164, 20.841], [1.751, 6.448, 20.439], [8.755, 3.704, 22.724], [3.628, 5.674, 17.333], [10.425, 10.318, 20.911], [6.962, 3.657, 17.125], [1.92, 5.412, 16.33], [5.262, 0.978, 22.528], [8.754, 6.231, 22.523], [3.501, 8.625, 24.54], [8.327, 2.118, 18.708], [5.336, 10.09, 18.917], [10.552, 4.992, 20.845], [3.543, 4.07, 18.808], [1.754, 2.23, 24.114], [8.788, 6.358, 20.424], [5.254, 7.478, 24.112], [2.581, 3.502, 17.026], [0.338, 1.986, 17.786], [10.506, 4.815, 23.006], [3.505, 6.182, 24.482], [1.759, 6.226, 22.524], [10.503, 8.626, 24.537], [3.504, 10.063, 23.012], [6.955, 8.649, 18.522], [7.004, 6.185, 24.481], [7.005, 8.627, 24.538], [8.755, 0.983, 22.529], [0.186, 3.742, 19.062], [1.756, 3.697, 22.72], [0.729, 7.041, 16.661], [3.506, 3.376, 24.537], [3.505, 4.815, 23.007], [8.754, 7.481, 24.108], [5.256, 2.231, 24.111], [3.507, 0.934, 24.481], [6.93, 3.667, 19.227], [1.75, 0.976, 22.531], [7.045, 7.506, 20.317], [8.832, 4.866, 18.921], [7.005, 10.069, 23.013], [10.537, 8.978, 19.297], [10.17, 1.54, 15.233], [10.455, 7.547, 20.795], [8.755, 2.231, 24.115], [3.076, 1.905, 13.333], [1.672, 7.818, 19.013], [7.009, 0.936, 24.489], [4.531, 0.031, 14.549], [5.087, 7.652, 18.567], [3.422, 8.991, 18.922], [6.215, 9.337, 14.878], [8.702, 10.108, 19.057], [4.704, 2.548, 15.29], [2.426, 1.221, 15.725], [7.043, 2.282, 20.761], [2.138, 2.836, 19.665], [1.326, 4.112, 14.558], [9.076, 7.57, 18.707], [1.077, 2.496, 16.131], [9.211, 1.481, 13.29], [5.965, 5.151, 15.256], [6.475, 3.176, 15.375], [5.458, 5.093, 18.847], [5.377, 6.304, 16.661], [2.646, 6.482, 14.817], [8.616, 1.082, 20.381], [6.343, 7.71, 13.392], [8.894, 0.68, 16.964], [0.27, 6.419, 13.867], [1.73, 10.286, 19.092], [9.162, 6.143, 17.024], [10.557, 9.467, 17.154], [7.386, 9.54, 16.806], [3.562, 7.666, 20.576]]}, "run_times": ["melt and quench of 2 cells with the learned potential PET-MAD, 64 runs (168 atoms): 2,176 to 6,065 s each on 4 vCPUs (AMD EPYC, Intel Xeon).", "r²SCAN relaxation in VASP, 128 runs (168 atoms): 936 to 8,833 s each on 16 vCPUs (AMD EPYC, Intel Xeon).", "HSE06 single point in VASP, 4 runs (168 atoms): 1,689 to 2,091 s each on 16 vCPUs (AMD EPYC)."]}